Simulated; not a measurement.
{"formula": "YCu6Al6", "space_group": "Immm", "property": "relaxed structure and formation energy", "method": {"name": "r²SCAN", "program": "dft", "known_error": "On alloys and other crystals with few anions or none in our tests, it missed measured formation enthalpies by 0.05 eV per atom and volumes by 1.5% on average. Its competing phases and elements may have used any of our builds. Put on one zero, their energies agreed within 0.13 meV per atom in nine of ten, but about one magnetic run in fifty ended in another state."}, "notes": ["A learned potential took the relaxation's first steps, and DFT finished it. No distortion of lower symmetry was looked for, except any that an order of spins or orbitals brings, so the crystal may be unstable against one.", "The hull is built from a list of measured and predicted phases of these elements, in the same method. Most of those were relaxed by a learned potential and then loosely by DFT, which in a few left the potential's cell as it was.", "In our tests the cohesive energies of 22 transition metals missed by 0.4 eV per atom on average, and a compound carries its elements' errors in proportion.", "The states at the Fermi level are averaged over about 0.1 eV.", "A label such as Cu1 counts that element's sites, in the structure's order.", "The formation energy is relative to hcp Y (ferromagnetic in r²SCAN, unlike the real metal; the moments lower that metal by about 40 meV per Y atom), fcc Cu and fcc Al.", "Our list of phases has no other structure of this formula, so none was compared.", "The relaxed crystal is itself among the listed phases, one from the Materials Project."], "structure": {"cell": {"a": 5.001, "b": 8.54, "c": 8.684}, "sites": [["Y", "2a", 0, 0, 0], ["Cu", "4h", 0, 0.2694, 0.5], ["Cu", "8k", 0.25, 0.25, 0.25], ["Al", "4g", 0, 0.3461, 0], ["Al", "4i", 0, 0, 0.3493], ["Al", "4j", 0.5, 0, 0.2027]], "relaxed_in": "r²SCAN", "before_relaxation": {"source": "a calculated one from the Materials Project", "space_group": "Immm", "cell": {"a": 4.985, "b": 8.545, "c": 8.684}, "sites": [["Y", "2a", 0, 0, 0], ["Cu", "4h", 0, 0.2699, 0.5], ["Cu", "8k", 0.25, 0.25, 0.25], ["Al", "4g", 0, 0.3468, 0], ["Al", "4i", 0, 0, 0.3493], ["Al", "4j", 0.5, 0, 0.2026]]}}, "values": {"formation_energy_eV_per_atom": -0.387, "energy_above_hull_meV_per_atom": 4, "cohesive_energy_eV_per_atom": 4.16, "band_gap_eV": 0.0, "states_at_fermi_level_per_eV_per_atom": 0.23, "unenhanced_sommerfeld_coefficient_mJ_per_K2_per_mol_of_atoms": 0.54, "density_g_per_cm3": 5.66, "volume_Å3_per_atom": 14.26, "magnetic_order": "none", "dimensions_of_bonding": 3, "is_polar": false, "nearest_neighbours_Å": {"Cu–Cu": 2.5, "Cu–Al": 2.51, "Al–Al": 2.62, "Y–Al": 2.96}, "neighbours": {"Y": "8 Al (2 at 2.96, 2 at 3.03 and 4 at 3.06 Å) and 12 Cu (4 at 3.18 and 8 at 3.29 Å)", "Cu1": "4 Cu at 2.51 Å, 6 Al (2 at 2.64, 2 at 2.65 and 2 at 2.69 Å) and 2 Y at 3.18 Å [distorted icosahedron]", "Cu2": "4 Cu (2 at 2.50 and 2 at 2.51 Å), 6 Al (2 at 2.51, 2 at 2.62 and 2 at 2.64 Å) and 2 Y at 3.29 Å [icosahedron]", "Al1": "7 Al (1 at 2.63, 2 at 2.90 and 4 at 3.11 Å), 6 Cu (4 at 2.64 and 2 at 2.69 Å) and 1 Y at 2.96 Å", "Al2": "7 Al (1 at 2.62, 2 at 2.81 and 4 at 3.11 Å), 6 Cu (4 at 2.62 and 2 at 2.65 Å) and 1 Y at 3.03 Å", "Al3": "6 Cu (4 at 2.51 and 2 at 2.64 Å), 4 Al (2 at 2.81 and 2 at 2.90 Å) and 2 Y at 3.06 Å [distorted icosahedron]"}, "lowest_mixture_of_other_formulas": [{"formula": "YCu6Al5", "space_group": "Fddd", "share_of_atoms": 0.692, "formation_energy_eV_per_atom": -0.411, "structure_is_by_analogy": true}, {"formula": "YCu5Al7", "space_group": "Imm2", "share_of_atoms": 0.25, "formation_energy_eV_per_atom": -0.376, "structure_is_from": "the Materials Project"}, {"formula": "CuAl2", "space_group": "Fm-3m", "share_of_atoms": 0.058, "formation_energy_eV_per_atom": -0.211, "structure_is_from": "the Materials Project"}], "energy_above_that_mixture_meV_per_atom": 4}, "notes_on_the_results": {"notes": ["No lower state came from starting with parallel spins."]}, "run_times": {"relaxation_and_ground_state": ["The learned potential PET-MAD, first guess at the structure, which DFT may not use (13 atoms): 10 s on 4 vCPUs (Intel Xeon).", "r²SCAN single point, 5 runs (13 atoms): from 9 s (160 k-points, light settings) to 30 s (160 k-points, spin-polarised, light settings) on 4 vCPUs (Intel Xeon), summing to 89 s.", "r²SCAN relaxation (13 atoms, 256 k-points, 5 steps): 22 s on 4 vCPUs (Intel Xeon).", "r²SCAN relaxation (13 atoms, 500 k-points, 4 steps): 8 s on 16 vCPUs (AMD EPYC).", "r²SCAN single point with band energies (13 atoms, 256 k-points, bands at 228 k-points): 24 s on 4 vCPUs (Intel Xeon Platinum 8559C).", "Together these used 12 vCPU-minutes."]}}